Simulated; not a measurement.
{"material": "Ge/Cd₀.₀₆₂₅Mg₀.₉₃₇₅S₀.₈₇₅Te₀.₁₂₅ on Ge(110)", "family": "junctions between semiconductors of different families", "design": {"substrate": "Ge", "face": "110", "first": "Ge", "second": "Cd0.0625Mg0.9375S0.875Te0.125"}, "junction": "Ge/Cd₀.₀₆₂₅Mg₀.₉₃₇₅S₀.₈₇₅Te₀.₁₂₅ on Ge(110)", "substrate": "Ge", "face": "110", "method": "VASP. Each layer is strained to the substrate's lattice and relaxed in r²SCAN+rVV10. Its band edges are HSE06's, plus the shift that spin–orbit coupling gives the valence edge in r²SCAN. A superlattice of the two, relaxed in r²SCAN, lines them up. An alloy's conduction edge is the centre of its lowest unfolded valley. Its valence edge comes from the centre of its cell's three top levels, split again by the standard three-band formula, with its parents' calculated splitting under this strain and the cell's own strength of spin–orbit coupling.", "check_against_measurements": {"summary": "Against 14 measured junctions between families, the barrier for holes missed by 0.38 eV on average and by up to 0.75. Ten have germanium or its tin alloy as one side, six of them from one laboratory, and all ten steps came out too large in size. Only two join a III–V to a II–VI, and both came out about 0.2 eV too small. The other two, with silicon and copper chloride, came out 0.6 eV too small, and silicon-rich layers were left out of these rules after that was seen. Ten were measured on (001), where the offset depends on the interface's make-up, and all were calculated on (110). Barriers for electrons missed by 0.34 on average, their changes were no better than predicting none, and the gaps weren't scored.", "properties": {"barrier for holes": {"bar": "missed, with values 0.38 eV off on average against a bar of 0.34, though its error in a change is 0.17 where predicting no change has 0.49", "least_change_taken_as_resolved": "0.65 eV"}}, "failed": {"barrier for electrons": "an error in a change of 0.34 eV, against a bar of 0.17 and 0.33 for predicting no change"}}, "limits": "The atoms are at rest and the interfaces abrupt. Each layer is taken as coherent and uniform, whether or not it could be grown so. This method's gaps are mostly too small, by up to about 0.3 eV in cubic III–V compounds, 0.5 in cubic II–VI ones and 0.9 in ZnO, so it can close a narrow gap that is really open. Real interfaces between families mix and dope each other, which is left out. Against the centre of the top levels in cells of 256 atoms, in r²SCAN without spin–orbit coupling, an alloy's valence edge was mostly within 0.04 eV, but up to 0.12 too low in alloys of very unlike anions, whose highest, partly localised level lay up to 0.18 above it. The small cell also mixes the valleys, so the conduction edge can lie 0.3 eV above the cell's lowest level, and is then uncertain by about 0.1.", "definition": "A barrier is the step in energy that a carrier meets in passing from the first layer into the second, as the mean of the superlattice's two interfaces. For electrons it is the second layer's conduction edge less the first's, and for holes the first layer's valence edge less the second's.", "barriers_eV": {"HSE06": {"electrons": 0.326, "holes": 2.282}, "HSE06 with spin–orbit coupling": {"electrons": 0.326, "holes": 2.254}}, "alignment_as_calculated": "of type I, with both carriers in the first layer, though its smaller barrier is near enough to zero for the method's error to change the type", "first_layer": {"material": "Ge", "cell": "four atoms", "unstrained_a_by_Vegards_law_A": 5.65, "mean_strain_in_plane_percent": 0.0, "strain_along_growth_axis_percent": -0.0, "mean_tensile_stress_in_plane_GPa": -0.1, "mean_bond_lengths_A": {"Ge–Ge": 2.447}, "band_gap_eV": {"HSE06": 0.812, "HSE06 with spin–orbit coupling": 0.716}, "HSE06_valleys_above_conduction_edge_eV": {"L": [-0.0, -0.0, 0.0, 0.0], "Γ": [0.09], "Δ": [0.24, 0.24, 0.24], "X": [0.44, 0.44, 0.44]}, "r2SCAN_splitting_of_top_two_valence_bands_eV": 0.0, "structure_before_relaxing": {"cell_A": [[3.995, 0.0, 0.0], [0.0, 5.65, 0.0], [0.0, 0.0, 3.995]], "symbols": ["Ge", "Ge", "Ge", "Ge"], "positions_A": [[0.0, 0.0, 0.999], [0.0, 1.412, 2.996], [1.998, 2.825, 2.996], [1.998, 4.238, 0.999]]}, "structure_after_relaxing": {"cell_A": [[3.995, 0.0, 0.0], [0.0, 5.65, 0.0], [0.0, 0.0, 3.995]], "symbols": ["Ge", "Ge", "Ge", "Ge"], "positions_A": [[0.0, 0.0, 0.999], [0.0, 1.412, 2.996], [1.998, 2.825, 2.996], [1.998, 4.238, 0.999]]}}, "second_layer": {"material": "Cd0.0625Mg0.9375S0.875Te0.125", "cell": "one special quasirandom structure of 32 atoms", "unstrained_a_by_Vegards_law_A": 5.76, "mean_strain_in_plane_percent": -1.91, "strain_along_growth_axis_percent": 1.71, "mean_tensile_stress_in_plane_GPa": -1.6, "mean_bond_lengths_A": {"Cd–S": 2.535, "Cd–Te": 2.74, "Mg–S": 2.446, "Mg–Te": 2.69}, "band_gap_eV": {"HSE06": 3.42, "HSE06 with spin–orbit coupling": 3.296}, "HSE06_valleys_above_conduction_edge_eV": {"Γ": [0.0], "X": [0.45, 0.45, 0.38], "Δ": [0.63, 0.65, 0.58], "L": [1.73, 1.69, 1.56, 1.54]}, "splitting_of_top_two_valence_bands_from_its_parents_under_this_strain_eV": 0.13, "small_cells_own_highest_level_above_the_valence_edge_eV": 0.072, "structure_before_relaxing": {"cell_A": [[7.99, 0.0, 0.0], [0.0, 11.3, 0.0], [0.0, 0.0, 8.241]], "symbols": ["Mg", "S", "Mg", "S", "Mg", "Te", "Mg", "S", "Mg", "S", "Mg", "S", "Mg", "S", "Mg", "S", "Mg", "S", "Cd", "Te", "Mg", "S", "Mg", "S", "Mg", "S", "Mg", "S", "Mg", "S", "Mg", "S"], "positions_A": [[0.0, 0.0, 1.03], [0.0, 1.412, 3.09], [1.998, 2.825, 3.09], [1.998, 4.238, 1.03], [0.0, 0.0, 5.15], [0.0, 1.412, 7.211], [1.998, 2.825, 7.211], [1.998, 4.238, 5.15], [0.0, 5.65, 1.03], [0.0, 7.062, 3.09], [1.998, 8.475, 3.09], [1.998, 9.888, 1.03], [0.0, 5.65, 5.15], [0.0, 7.062, 7.211], [1.998, 8.475, 7.211], [1.998, 9.888, 5.15], [3.995, 0.0, 1.03], [3.995, 1.412, 3.09], [5.993, 2.825, 3.09], [5.993, 4.238, 1.03], [3.995, 0.0, 5.15], [3.995, 1.412, 7.211], [5.993, 2.825, 7.211], [5.993, 4.238, 5.15], [3.995, 5.65, 1.03], [3.995, 7.062, 3.09], [5.993, 8.475, 3.09], [5.993, 9.888, 1.03], [3.995, 5.65, 5.15], [3.995, 7.062, 7.211], [5.993, 8.475, 7.211], [5.993, 9.888, 5.15]]}, "structure_after_relaxing": {"cell_A": [[7.99, 0.0, 0.0], [0.0, 11.3, 0.0], [0.0, 0.0, 8.285]], "symbols": ["Mg", "S", "Mg", "S", "Mg", "Te", "Mg", "S", "Mg", "S", "Mg", "S", "Mg", "S", "Mg", "S", "Mg", "S", "Cd", "Te", "Mg", "S", "Mg", "S", "Mg", "S", "Mg", "S", "Mg", "S", "Mg", "S"], "positions_A": [[0.002, -0.167, 1.203], [0.091, 1.306, 3.127], [2.0, 2.854, 3.107], [2.022, 4.284, 1.072], [0.004, -0.199, 5.012], [0.057, 1.322, 7.233], [2.167, 3.018, 7.252], [2.017, 4.272, 5.144], [0.171, 5.856, 1.034], [0.043, 7.098, 3.146], [2.043, 8.493, 3.127], [2.038, 9.796, 1.066], [0.008, 5.69, 5.184], [0.029, 7.113, 7.215], [1.993, 8.554, 7.238], [2.032, 9.802, 5.155], [3.994, -0.017, 1.036], [3.893, 1.29, 3.124], [5.98, 2.715, 3.248], [5.974, 4.3, 1.013], [3.966, -0.034, 5.177], [3.939, 1.321, 7.229], [5.825, 2.803, 7.069], [5.961, 4.334, 5.207], [3.826, 5.9, 1.039], [3.989, 7.083, 3.146], [5.99, 8.446, 3.109], [5.958, 9.801, 1.065], [3.968, 5.736, 5.176], [3.964, 7.124, 7.215], [5.994, 8.501, 7.248], [5.945, 9.806, 5.149]]}}, "superlattice_before_relaxing": {"cell_A": [[7.99, 0.0, 0.0], [0.0, 11.3, 0.0], [0.0, 0.0, 32.551]], "symbols": ["Ge", "Ge", "Ge", "Ge", "Ge", "Ge", "Ge", "Ge", "Ge", "Ge", "Ge", "Ge", "Ge", "Ge", "Ge", "Ge", "Ge", "Ge", "Ge", "Ge", "Ge", "Ge", "Ge", "Ge", "Ge", "Ge", "Ge", "Ge", "Ge", "Ge", "Ge", "Ge", "Ge", "Ge", "Ge", "Ge", "Ge", "Ge", "Ge", "Ge", "Ge", "Ge", "Ge", "Ge", "Ge", "Ge", "Ge", "Ge", "Ge", "Ge", "Ge", "Ge", "Ge", "Ge", "Ge", "Ge", "Ge", "Ge", "Ge", "Ge", "Ge", "Ge", "Ge", "Ge", "Mg", "S", "Mg", "S", "Mg", "Te", "Mg", "S", "Mg", "S", "Mg", "S", "Mg", "S", "Mg", "S", "Mg", "S", "Cd", "Te", "Mg", "S", "Mg", "S", "Mg", "S", "Mg", "S", "Mg", "S", "Mg", "S", "Mg", "S", "Mg", "S", "Mg", "Te", "Mg", "S", "Mg", "S", "Mg", "S", "Mg", "S", "Mg", "S", "Mg", "S", "Cd", "Te", "Mg", "S", "Mg", "S", "Mg", "S", "Mg", "S", "Mg", "S", "Mg", "S"], "positions_A": [[7.99, 0.0, 0.999], [7.99, 1.412, 2.996], [1.998, 2.825, 2.996], [1.998, 4.238, 0.999], [7.99, 0.0, 4.994], [7.99, 1.412, 6.992], [1.998, 2.825, 6.992], [1.998, 4.238, 4.994], [7.99, 0.0, 8.989], [7.99, 1.412, 10.987], [1.998, 2.825, 10.987], [1.998, 4.238, 8.989], [7.99, 0.0, 12.984], [7.99, 1.412, 14.982], [1.998, 2.825, 14.982], [1.998, 4.238, 12.984], [7.99, 5.65, 0.999], [7.99, 7.062, 2.996], [1.998, 8.475, 2.996], [1.998, 9.888, 0.999], [7.99, 5.65, 4.994], [7.99, 7.062, 6.992], [1.998, 8.475, 6.992], [1.998, 9.888, 4.994], [7.99, 5.65, 8.989], [7.99, 7.062, 10.987], [1.998, 8.475, 10.987], [1.998, 9.888, 8.989], [7.99, 5.65, 12.984], [7.99, 7.062, 14.982], [1.998, 8.475, 14.982], [1.998, 9.888, 12.984], [3.995, 0.0, 0.999], [3.995, 1.412, 2.996], [5.993, 2.825, 2.996], [5.993, 4.238, 0.999], [3.995, 0.0, 4.994], [3.995, 1.412, 6.992], [5.993, 2.825, 6.992], [5.993, 4.238, 4.994], [3.995, 0.0, 8.989], [3.995, 1.412, 10.987], [5.993, 2.825, 10.987], [5.993, 4.238, 8.989], [3.995, 0.0, 12.984], [3.995, 1.412, 14.982], [5.993, 2.825, 14.982], [5.993, 4.238, 12.984], [3.995, 5.65, 0.999], [3.995, 7.062, 2.996], [5.993, 8.475, 2.996], [5.993, 9.888, 0.999], [3.995, 5.65, 4.994], [3.995, 7.062, 6.992], [5.993, 8.475, 6.992], [5.993, 9.888, 4.994], [3.995, 5.65, 8.989], [3.995, 7.062, 10.987], [5.993, 8.475, 10.987], [5.993, 9.888, 8.989], [3.995, 5.65, 12.984], [3.995, 7.062, 14.982], [5.993, 8.475, 14.982], [5.993, 9.888, 12.984], [0.002, 11.133, 17.183], [0.091, 1.306, 19.108], [2.0, 2.854, 19.088], [2.022, 4.284, 17.052], [0.004, 11.101, 20.993], [0.057, 1.322, 23.214], [2.167, 3.018, 23.232], [2.017, 4.272, 21.125], [0.171, 5.856, 17.015], [0.043, 7.098, 19.127], [2.043, 8.493, 19.108], [2.038, 9.796, 17.046], [0.008, 5.69, 21.165], [0.029, 7.113, 23.195], [1.993, 8.554, 23.218], [2.032, 9.802, 21.135], [3.994, 11.283, 17.016], [3.893, 1.29, 19.105], [5.98, 2.715, 19.229], [5.974, 4.3, 16.994], [3.966, 11.266, 21.158], [3.939, 1.321, 23.21], [5.825, 2.803, 23.05], [5.961, 4.334, 21.188], [3.826, 5.9, 17.02], [3.989, 7.083, 19.126], [5.99, 8.446, 19.09], [5.958, 9.801, 17.046], [3.968, 5.736, 21.157], [3.964, 7.124, 23.195], [5.994, 8.501, 23.229], [5.945, 9.806, 21.129], [0.002, 11.133, 25.469], [0.091, 1.306, 27.393], [2.0, 2.854, 27.373], [2.022, 4.284, 25.338], [0.004, 11.101, 29.278], [0.057, 1.322, 31.499], [2.167, 3.018, 31.518], [2.017, 4.272, 29.41], [0.171, 5.856, 25.3], [0.043, 7.098, 27.412], [2.043, 8.493, 27.393], [2.038, 9.796, 25.332], [0.008, 5.69, 29.45], [0.029, 7.113, 31.481], [1.993, 8.554, 31.504], [2.032, 9.802, 29.421], [3.994, 11.283, 25.302], [3.893, 1.29, 27.39], [5.98, 2.715, 27.514], [5.974, 4.3, 25.279], [3.966, 11.266, 29.443], [3.939, 1.321, 31.495], [5.825, 2.803, 31.335], [5.961, 4.334, 29.473], [3.826, 5.9, 25.305], [3.989, 7.083, 27.412], [5.99, 8.446, 27.375], [5.958, 9.801, 25.331], [3.968, 5.736, 29.442], [3.964, 7.124, 31.481], [5.994, 8.501, 31.514], [5.945, 9.806, 29.415]]}, "superlattice_after_relaxing": {"cell_A": [[7.99, 0.0, 0.0], [0.0, 11.3, 0.0], [0.0, 0.0, 32.551]], "symbols": ["Ge", "Ge", "Ge", "Ge", "Ge", "Ge", "Ge", "Ge", "Ge", "Ge", "Ge", "Ge", "Ge", "Ge", "Ge", "Ge", "Ge", "Ge", "Ge", "Ge", "Ge", "Ge", "Ge", "Ge", "Ge", "Ge", "Ge", "Ge", "Ge", "Ge", "Ge", "Ge", "Ge", "Ge", "Ge", "Ge", "Ge", "Ge", "Ge", "Ge", "Ge", "Ge", "Ge", "Ge", "Ge", "Ge", "Ge", "Ge", "Ge", "Ge", "Ge", "Ge", "Ge", "Ge", "Ge", "Ge", "Ge", "Ge", "Ge", "Ge", "Ge", "Ge", "Ge", "Ge", "Mg", "S", "Mg", "S", "Mg", "Te", "Mg", "S", "Mg", "S", "Mg", "S", "Mg", "S", "Mg", "S", "Mg", "S", "Cd", "Te", "Mg", "S", "Mg", "S", "Mg", "S", "Mg", "S", "Mg", "S", "Mg", "S", "Mg", "S", "Mg", "S", "Mg", "Te", "Mg", "S", "Mg", "S", "Mg", "S", "Mg", "S", "Mg", "S", "Mg", "S", "Cd", "Te", "Mg", "S", "Mg", "S", "Mg", "S", "Mg", "S", "Mg", "S", "Mg", "S"], "positions_A": [[7.984, 0.017, 1.208], [7.986, 1.679, 2.999], [1.992, 3.098, 2.971], [2.024, 4.38, 0.883], [7.989, 0.264, 4.998], [7.991, 1.663, 6.996], [1.996, 3.076, 7.009], [1.99, 4.474, 4.997], [7.993, 0.245, 8.984], [7.987, 1.668, 10.965], [2.0, 3.074, 11.02], [2.0, 4.491, 9.011], [8.001, 0.266, 12.954], [8.002, 1.486, 15.054], [2.001, 2.902, 14.905], [2.001, 4.507, 13.032], [7.99, 5.75, 1.061], [7.989, 7.338, 2.956], [2.002, 8.746, 3.023], [2.001, 9.967, 0.92], [7.988, 5.897, 4.956], [7.991, 7.316, 6.964], [1.998, 8.73, 7.002], [1.99, 10.147, 5.013], [7.99, 5.902, 8.968], [7.988, 7.297, 10.981], [2.001, 8.699, 11.001], [2.0, 10.13, 9.009], [7.992, 5.919, 13.004], [8.025, 7.206, 15.088], [2.002, 8.623, 14.847], [2.001, 10.172, 12.958], [3.991, 0.085, 1.077], [3.993, 1.688, 2.95], [5.991, 3.1, 2.988], [5.963, 4.391, 0.919], [3.992, 0.252, 4.955], [3.993, 1.661, 6.965], [5.993, 3.071, 6.994], [5.996, 4.477, 5.0], [3.995, 0.249, 8.971], [4.004, 1.667, 10.965], [5.995, 3.088, 10.967], [5.992, 4.494, 8.974], [3.991, 0.267, 12.965], [3.991, 1.482, 15.078], [5.995, 2.829, 14.749], [5.996, 4.499, 12.967], [3.99, 5.799, 1.126], [3.99, 7.348, 3.018], [5.981, 8.745, 3.015], [5.979, 9.962, 0.904], [3.992, 5.878, 4.981], [3.992, 7.313, 6.973], [5.991, 8.728, 7.008], [5.996, 10.145, 5.013], [3.997, 5.904, 8.973], [4.003, 7.297, 10.981], [5.994, 8.717, 11.028], [5.993, 10.133, 9.018], [4.001, 5.918, 12.997], [3.967, 7.205, 15.076], [5.995, 8.57, 14.924], [5.996, 10.157, 13.027], [0.005, 11.127, 17.043], [0.106, 1.053, 19.143], [2.009, 2.577, 19.151], [1.992, 3.988, 17.095], [0.009, 10.841, 21.012], [0.042, 1.086, 23.212], [2.158, 2.762, 23.222], [2.029, 4.047, 21.139], [0.224, 5.667, 17.158], [0.036, 6.892, 19.243], [2.014, 8.29, 19.079], [2.006, 9.693, 17.019], [0.03, 5.463, 21.238], [0.028, 6.887, 23.237], [1.993, 8.308, 23.211], [2.039, 9.559, 21.135], [4.0, 11.142, 17.11], [3.908, 1.057, 19.236], [6.005, 2.455, 19.244], [6.001, 4.123, 17.041], [3.976, 11.003, 21.239], [3.948, 1.099, 23.245], [5.826, 2.585, 23.023], [5.971, 4.123, 21.172], [3.774, 5.641, 17.119], [3.965, 6.878, 19.183], [5.983, 8.216, 19.078], [5.994, 9.687, 17.071], [3.973, 5.516, 21.193], [3.965, 6.889, 23.224], [5.994, 8.26, 23.223], [5.948, 9.557, 21.131], [-0.001, 10.899, 25.467], [0.103, 1.054, 27.407], [2.008, 2.602, 27.298], [2.019, 4.048, 25.299], [0.009, 10.854, 29.3], [-0.005, 1.257, 31.428], [2.187, 2.843, 31.356], [2.02, 4.067, 29.26], [0.173, 5.62, 25.319], [0.028, 6.881, 27.406], [2.019, 8.273, 27.367], [2.035, 9.574, 25.311], [0.013, 5.446, 29.416], [-0.005, 6.863, 31.466], [1.991, 8.296, 31.479], [2.034, 9.561, 29.399], [3.992, 11.056, 25.318], [3.89, 1.042, 27.407], [5.984, 2.456, 27.502], [5.983, 4.056, 25.271], [3.978, 11.013, 29.458], [3.986, 1.192, 31.456], [5.789, 2.833, 31.444], [5.961, 4.125, 29.415], [3.832, 5.645, 25.318], [3.967, 6.868, 27.4], [5.971, 8.209, 27.315], [5.952, 9.58, 25.3], [3.973, 5.503, 29.413], [3.992, 6.873, 31.502], [5.991, 8.312, 31.431], [5.95, 9.574, 29.327]]}, "run_times": ["r²SCAN+rVV10 relaxation of a strained layer in VASP, 2 runs (4 to 32 atoms): 65 to 2,746 s each on 16 vCPUs (AMD EPYC, Intel Xeon).", "r²SCAN and HSE06 levels of a strained layer in VASP, 2 runs (4 to 32 atoms): 246 to 1,545 s each on 16 vCPUs (AMD EPYC, Intel Xeon).", "r²SCAN levels of a strained layer, without and with spin–orbit coupling, in VASP, 2 runs (4 to 32 atoms): 62 to 611 s each on 16 vCPUs (Intel Xeon).", "r²SCAN relaxation of the superlattice in VASP, 2 runs (128 atoms): 4,933 to 5,189 s each on 60 vCPUs (AMD EPYC, Intel Xeon)."]}